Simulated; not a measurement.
{"formula": "Ba2FeO4", "space_group": "P2_1/c", "property": "lattice thermal conductivity", "of": {"temperature_K": 300}, "method": {"name": "the phonons' Boltzmann equation with three-phonon, four-phonon and isotope scattering but none by spins, and wave-like tunnelling between branches, on forces from r²SCAN+U", "program": "The DFT code, phono3py 4.13 and FourPhonon 1.3, with our own scripts for the force constants", "known_error": "In our test of r²SCAN near 300 K on 7 crystals with such strongly damped phonons, it was typically a factor of 1.4 from the measured value, and mostly too low. None of those was a metal or a magnet, or held hydrogen."}, "notes": ["The conductivity is a mean over directions, for the perfect lattice as it is at 0 K, whether or not that survives to this temperature.", "The force constants were fitted to the forces in 36 randomly displaced supercells, with Born charges found by perturbation theory with PBEsol+U, on the crystal as relaxed in that, with a U of 3.5 eV on Fe.", "The forces are those of the antiferromagnetic state that was calculated, at 0 K. Heat that the spins carry is left out, and so is their scattering of phonons. That scattering would lower the lattice's part, above all where the spins are disordered. In our test at 300 K, MnF₂, MnO and MnTe, and NiO and Fe₂O₃ with a U, came out at 0.7 to 1.4 times their measured conductivities, but Cr₂O₃ at 3.4 times.", "The strongest bonds set the cubic forces' share, which says little of a loosely held atom.", "The carriers' medians are weighted by the heat that each mode carries, and that of the free path needn't be the product of the other two. These medians follow whichever modes still carry the heat, so more scattering can raise them.", "Branches are counted from the lowest at each wavevector.", "The phonons' mesh has 175 wavevectors, and a listed mode's share of the heat is that of all its equivalent wavevectors together. The modes nearest Γ also stand for the longer waves that the mesh misses, so their shares, and those of the lowest frequencies, depend on the mesh. The four-phonon rates are sampled at random, so the lifetime and share of a mode that is scattered mostly that way can be far off.", "Tunnelling between branches is in the conductivity, and is left out of the shares of the heat and of the medians.", "An element's sites are numbered in the order in which the structure lists them.", "The heat capacity and the diffusivity too are the vibrations' alone.", "Wavevectors q are in the reciprocal axes of the conventional cell.", "The remaining notes are on the crystal's structure and ground state.", "A real form can lie above another if it is made at high pressure or temperature. DFT can also misrank two forms, as r²SCAN puts rutile above anatase, and hcp Co above bcc.", "In our tests on oxides, the gap in r²SCAN with a U missed measured ones by 0.5 eV on average, and was about as often too wide as too narrow.", "r²SCAN+U can choose the wrong magnetic order, or give one to a crystal that really has none."], "caution": "Some of these results are doubtful; see the notes after them.", "structure": {"cell": {"a": 6.136, "b": 7.672, "c": 11.484, "beta": 118.31}, "sites": [["Ba", "4e", 0.0251, 0.0065, 0.3032], ["Ba", "4e", 0.3213, 0.6536, 0.5782], ["Fe", "4e", 0.3414, 0.2218, 0.5836], ["O", "4e", 0.1294, 0.1871, 0.1324], ["O", "4e", 0.2429, 0.1639, 0.929], ["O", "4e", 0.3114, 0.5056, 0.1016], ["O", "4e", 0.3326, 0.7433, 0.3387]], "relaxed_in": "r²SCAN+U (U = 2.5 eV on Fe)", "starting_structure": "a measured one from the Crystallography Open Database"}, "values": {"conductivity_W_per_m_K": 1.1, "conductivity_by_axis_W_per_m_K": {"a": 1.2, "b": 1.2, "c": 1.2}, "principal_conductivities_W_per_m_K": [0.87, 1.2, 1.3], "isotopically_pure_conductivity_W_per_m_K": 1.1, "conductivity_in_100_nm_grains_W_per_m_K": 1.0, "conductivity_by_axis_within_one_100_nm_grain_W_per_m_K": {"a": 1.1, "b": 1.1, "c": 1.0}, "frequency_below_which_heat_is_carried_in_100_nm_grains_cm-1": {"50%": 44, "90%": 305}, "percent_of_heat_by_the_lowest_three_branches_in_100_nm_grains": 58, "lattice_thermal_diffusivity_mm2_per_s": 0.56, "isochoric_heat_capacity_MJ_per_m3_K": 2.05, "heat_carriers": {"median_free_path_nm": 11, "median_speed_km_per_s": 2.0, "median_lifetime_ps": 4.4, "percent_of_heat_capacity_that_carries_half_the_heat": 0.65}, "frequency_below_which_heat_is_carried_cm-1": {"50%": 38, "90%": 285}, "percent_of_heat_by_frequency_cm-1": {"0 to 50": 65, "50 to 100": 16, "100 to 150": 5, "150 to 200": 2, "200 to 250": 1, "250 to 300": 3, "300 to 350": 2, "350 to 400": 3, "over 400": 3}, "percent_of_heat_by_branch": {"1": 22, "2": 31, "3": 11, "4": 3, "5": 4, "6": 1, "7 to 84": 27}, "modes_that_carry_the_most_heat": [{"branch": 2, "at": "q = (1/7, 0, −1/5)", "equivalent_wavevectors": 2, "frequency_cm-1": 21, "speed_km_per_s": 2.5, "lifetime_ps": 33, "percent_of_heat": 4.6}, {"branch": 2, "at": "q = (0, 0, 1/5)", "equivalent_wavevectors": 2, "frequency_cm-1": 15, "speed_km_per_s": 2.7, "lifetime_ps": 32, "percent_of_heat": 4.3}, {"branch": 2, "at": "q = (0, 1/5, 0)", "equivalent_wavevectors": 2, "frequency_cm-1": 22, "speed_km_per_s": 2.4, "lifetime_ps": 25, "percent_of_heat": 4.0}, {"branch": 2, "at": "q = (0, 1/5, 1/5)", "equivalent_wavevectors": 4, "frequency_cm-1": 26, "speed_km_per_s": 2.3, "lifetime_ps": 14, "percent_of_heat": 3.2}, {"branch": 3, "at": "q = (0, 0, 1/5)", "equivalent_wavevectors": 2, "frequency_cm-1": 27, "speed_km_per_s": 3.9, "lifetime_ps": 12, "percent_of_heat": 3.1}, {"branch": 1, "at": "q = (1/7, 0, 0)", "equivalent_wavevectors": 2, "frequency_cm-1": 21, "speed_km_per_s": 2.2, "lifetime_ps": 26, "percent_of_heat": 2.8}, {"branch": 1, "at": "q = (0, 1/5, 0)", "equivalent_wavevectors": 2, "frequency_cm-1": 20, "speed_km_per_s": 2.3, "lifetime_ps": 19, "percent_of_heat": 2.8}, {"branch": 2, "at": "q = (1/7, 0, 0)", "equivalent_wavevectors": 2, "frequency_cm-1": 22, "speed_km_per_s": 2.4, "lifetime_ps": 18, "percent_of_heat": 2.3}], "heat_capacity_weighted_anharmonic_linewidth_percent_of_frequency": 5.1, "cubic_forces_at_classical_thermal_displacements_percent_of_harmonic": 18, "four_phonon_percent_of_heat_carrying_phonons_scattering": 19, "tunnelling_percent_of_conductivity": 30}, "ground_state": {"method": "r²SCAN+U", "program": "dft", "energy_above_hull_meV_per_atom": 34, "magnetic_order": "antiferromagnetic"}, "notes_on_the_results": {"notes": ["The direction of the lowest principal value lies 28° from the normal to a and b.", "The conductivity would be 19% higher without four-phonon scattering, and unchanged in the relaxation-time approximation.", "Our own correction for the longest sound waves, which phono3py's mesh samples poorly, gives 12% of the conductivity.", "The grains' walls are taken to scatter every phonon. The conductivity in grains includes 0.35 W/(m K) of tunnelling, which was calculated again with the walls' scattering added to the modes' widths. The values by axis within one grain include tunnelling.", "Tunnelling isn't calculated again for the mean values without four-phonon scattering and with one isotope of each element, but is held at 0.35 W/(m K).", "By the fitted force constants, the lowest optical mode at Γ is 56 cm⁻¹, with 80% of its kinetic energy on Ba (76% on Ba2) and 14% on O; and the lowest mode of the waves that double the cell, at q = (1/2, 0, 0), is 23 cm⁻¹, with 69% of its kinetic energy on Ba (46% on Ba1 and 23% on Ba2) and 30% on O (16% on O3). Under 40 cm⁻¹ the fit can be off by tens of cm⁻¹, and can hide a weak instability. A mode can be low because its atoms are heavy, so these shares needn't show which atom is held most loosely.", "At 300 K its phonons are strongly damped. Heat then also shifts their frequencies, which is left out, and can change the value by a third or more.", "A separate calculation of its harmonic spectrum, by frozen waves, found no imaginary mode at its own wavevectors.", "The remaining notes are on the crystal's structure and ground state.", "The crystal lies 34 meV per atom above another structure of this formula, one from our own calculations in space group Cmce."]}, "run_times": {"this_property": ["Drawing of randomly displaced supercells: 4 s on 4 vCPUs (AMD EPYC).", "r²SCAN+U single point, 7 runs (spin-polarised): from 4.1 min (168 atoms, 4 k-points) to 18 min (280 atoms, 2×2×2 k-mesh) on 16 vCPUs (AMD EPYC), summing to 55 min.", "r²SCAN+U single point (280 atoms, 2×2×2 k-mesh, spin-polarised): 14 min on 32 vCPUs (AMD EPYC).", "r²SCAN+U single point, 32 runs (spin-polarised): from 2.0 min (168 atoms, 4 k-points) to 14 min (280 atoms, 4 k-points) on 16 vCPUs (AMD EPYC), summing to 2.9 h.", "PBEsol+U single point, 3 runs (56 atoms, spin-polarised): from 22 s (12 k-points) to 37 s (48 k-points) on 16 vCPUs (AMD EPYC), summing to 88 s.", "PBEsol+U search for the lowest filling of the orbitals (56 atoms, 4 k-points, spin-polarised, light settings): 38 s on 4 vCPUs (AMD EPYC).", "PBEsol+U relaxation (56 atoms, 12 k-points, spin-polarised, 8 steps): 54 s on 16 vCPUs (AMD EPYC).", "PBEsol+U single point with band energies, 2 runs (56 atoms, 48 k-points, spin-polarised): 58 s (bands at 17 k-points) and 81 s (bands at 44 k-points) on 16 vCPUs (AMD EPYC).", "PBEsol+U DFPT permittivity and Born charges with their ground state (56 atoms, 24 k-points, 96-point k-mesh for the field's response in a reduced basis, spin-polarised): 29 min on 32 vCPUs (AMD EPYC).", "phono3py and FourPhonon, phonon Boltzmann transport with three-phonon scattering and randomly sampled four-phonon processes, after a fit of force constants to given forces (28 atoms, 175 three-phonon q-points): 7.8 min on 16 vCPUs (AMD EPYC).", "Together these used 87 vCPU-hours."]}}